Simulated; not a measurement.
{"formula": "CsLiGd2O4", "space_group": "Cmcm", "property": "relaxed structure and formation energy", "method": {"name": "r²SCAN", "program": "dft", "known_error": "On oxides and halides in our tests, it missed measured formation enthalpies by 0.07 eV per atom and volumes by 1% on average. Its competing phases and elements may have used any of our builds. Put on one zero, their energies agreed within 0.13 meV per atom in nine of ten, but about one magnetic run in fifty ended in another state."}, "notes": ["A learned potential took the relaxation's first steps, and DFT finished it. No distortion of lower symmetry was looked for, except any that an order of spins or orbitals brings, so the crystal may be unstable against one.", "The hull is built from a list of measured and predicted phases of these elements, in the same method. Most of those were relaxed by a learned potential and then loosely by DFT, which in a few left the potential's cell as it was.", "A label such as O1 counts that element's sites, in the structure's order.", "The formation energy is relative to bcc Cs, bcc Li, ferromagnetic hcp Gd and O₂ molecules.", "Our list of phases has no other structure of this formula, so none was compared.", "The gap in r²SCAN is typically 20 to 30% too narrow, by our tests.", "r²SCAN can choose the wrong magnetic order, or give one to a crystal that really has none."], "values": {"formation_energy_eV_per_atom": -2.955, "energy_above_hull_meV_per_atom": 0, "cohesive_energy_eV_per_atom": 5.66, "band_gap_eV": 3.86, "gap_is_direct": true, "least_direct_gap_eV": 3.86, "density_g_per_cm3": 6.82, "volume_Å3_per_atom": 15.78, "magnetic_order": "antiferromagnetic", "kind_of_order_is_decided_in_this_method": true, "net_moment_μB_per_formula_unit": 0.0, "dimensions_of_bonding": 3, "is_polar": false, "nearest_neighbours_Å": {"Li–O": 1.96, "Gd–O": 2.28, "Cs–O": 3.08}, "neighbours": {"Cs": "8 O (2 at 3.08, 4 at 3.14 and 2 at 3.18 Å) and 2 Li at 3.17 Å [1 more O at 3.50 Å]", "Li": "4 O (2 at 1.96 and 2 at 1.98 Å) [LiO₄, with angles of 100, 127 and 134°]", "Gd": "6 O at 2.28 to 2.50 Å [GdO₆ octahedron, angles 78 to 102°]", "O1": "4 Gd at 2.50 Å and 2 Cs at 3.18 Å", "O2": "2 Li at 1.98 Å (127° apart), 2 Gd at 2.29 Å and 2 Cs at 3.08 Å", "O3": "1 Li at 1.96 Å, 3 Gd (2 at 2.28 and 1 at 2.32 Å) and 2 Cs at 3.14 Å"}, "shortest_distances_of_other_pairs_Å": {"Li–Gd": 2.94, "Gd–Gd": 3.52, "Cs–Cs": 3.55, "Li–Li": 3.55, "Cs–Gd": 3.93}, "lowest_mixture_of_other_formulas": [{"formula": "CsGdO2", "space_group": "P6_3/mmc", "share_of_atoms": 0.5, "formation_energy_eV_per_atom": -2.81, "structure_is_from": "the Materials Project"}, {"formula": "LiGdO2", "space_group": "Pnma", "share_of_atoms": 0.5, "formation_energy_eV_per_atom": -3.07, "structure_is_from": "the Materials Project"}], "energy_above_that_mixture_meV_per_atom": -15}, "structure": {"cell": {"a": 3.55, "b": 12.047, "c": 11.811}, "sites": [["Cs", "4c", 0, 0.0987, 0.25], ["Li", "4c", 0, 0.8167, 0.25], ["Gd", "8f", 0, 0.3652, 0.0577], ["O", "4a", 0, 0, 0], ["O", "4c", 0, 0.3895, 0.25], ["O", "8f", 0, 0.2466, 0.5974]], "relaxed_in": "r²SCAN", "before_relaxation": {"source": "a guess, made by putting other elements into another crystal's structure, and relaxing or resizing it with learned potentials", "space_group": "Cmcm", "cell": {"a": 3.552, "b": 12.059, "c": 11.795}, "sites": [["Cs", "4c", 0, 0.0982, 0.25], ["Li", "4c", 0, 0.8156, 0.25], ["Gd", "8f", 0, 0.365, 0.0577], ["O", "4a", 0, 0, 0], ["O", "4c", 0, 0.389, 0.25], ["O", "8f", 0, 0.247, 0.5973]]}}, "notes_on_the_results": {"notes": ["Through its 4 O, Li shares edges with 4 Gd, and corners with 2 Li (Li–O–Li 127°) and 2 Gd. Through its 6 O, Gd shares edges with 2 Li and 5 Gd, and corners with 1 Li and 3 Gd (Gd–O–Gd 165 to 180°). That count leaves out Cs.", "The relaxed crystal is itself among the listed phases, one built by analogy with a form of CsLiLa₂O₄.", "The band gap is direct, at the zone-boundary point k = (0, 1, 0). Here k is in the reciprocal axes of the conventional cell."]}, "run_times": {"relaxation_and_ground_state": ["The learned potential PET-OMat, first guess at the structure, which DFT may not use (16 atoms): 14 s on 4 vCPUs (Intel Xeon).", "r²SCAN single point, 6 runs (16 atoms, 48 k-points, spin-polarised): from 28 s to 50 s (both of those: light settings) on 4 vCPUs (Intel Xeon), summing to 3.5 min.", "r²SCAN single point, 11 runs (spin-polarised): from 8 s (32 atoms, 24 k-points, light settings) to 48 s (16 atoms, 180 k-points) on 16 vCPUs, summing to 4.2 min.", "r²SCAN relaxation (16 atoms, 48 k-points, spin-polarised, 5 steps): 13 s on 16 vCPUs (AMD EPYC).", "r²SCAN single point with band energies, 2 runs (16 atoms, 180 k-points, spin-polarised): 32 s (bands at 9 k-points) and 33 s (bands at 72 k-points) on 16 vCPUs.", "Together these used 1.7 vCPU-hours."]}}